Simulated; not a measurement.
{"formula": "K4OsO6", "space_group": "R-3c", "property": "core-level shift in X-ray photoemission", "of": {"line": "O 1s", "reference": "IrO₂, in space group 136"}, "method": {"name": "r²SCAN without spin–orbit coupling, with a core electron taken out of one atom in a supercell of 44 atoms, and the valence electrons relaxed (ΔSCF). Our own script subtracts the reference crystal's result", "program": "VASP 6.6.1, with our DFT code and pydefect 0.10.1 for a charged supercell's images", "known_error": "In our tests on 16 lines of oxides with a gap, 11 shifts were 0.4 to 1.5 eV above the measured ones, by 1.1 on average, and the others, which were Ti's and those of the narrow-gap Bi₂O₂Se, were up to 0.8 below them."}, "notes": ["The hole leaves the supercell charged. The screening part includes a correction of +0.71 eV for its periodic images, with the electrons' permittivity of 3.2 to 3.3 that our DFT code gives in r²SCAN.", "Counted from the valence band's top, as the known error's measurements of such crystals are too, a shift tells as much of that top as of the atom's charge. Counted from the Fermi level, as most spectra are, the line would lie higher by up to that top's real distance from the conduction band. The top is r²SCAN's, whose error differs between kinds of state, so a small shift between two crystals with unlike tops may be the functional's.", "A positive shift is a higher binding energy than the reference's. The initial-state part is from the level's depth in the ground state, and the screening part is positive where the hole is screened less well than in the reference. Satellites, vibrations and surfaces are left out.", "The level's depth is from the crystal's own cell, and the screening part from two runs of the supercell with the same settings, with the hole and without. There the hole's atom is a species of its own, and the others may have softer PAW files.", "The reference was calculated at its measured structure.", "The remaining notes are on the crystal's structure and ground state.", "The gap in r²SCAN is typically 20 to 30% too narrow, by our tests.", "With spin–orbit coupling a gap in r²SCAN is usually too narrow, so it needn't be nearer the real one than the gap without."], "structure": {"cell": {"a": 10.046, "c": 12.797}, "sites": [["K", "6a", 0, 0, 0.25], ["K", "18e", 0.3563, 0, 0.25], ["Os", "6b", 0, 0, 0], ["O", "36f", 0.0178, 0.1589, 0.4159]], "relaxed_in": "r²SCAN", "starting_structure": "a calculated one from the Alexandria database"}, "values": {"binding_energy_from_the_valence_band_top_eV": 527.63, "binding_energy_shift_eV": -2.37, "initial_state_part_eV": -3.33, "screening_part_eV": 0.96, "counted_from": "the valence band's top", "reference_counted_from": "the Fermi level"}, "ground_state": {"method": "r²SCAN", "program": "our DFT code", "energy_above_hull_meV_per_atom": 0, "magnetic_order": "none"}, "run_times": {"this_property": ["Our DFT code, r²SCAN DFPT permittivity and Born charges with their ground state (22 atoms, 54 k-points, further k-points of its own for the field's response): 48 s on 4 vCPUs (Intel Xeon 6975P-C).", "pydefect, image-charge correction: 2 s on 4 vCPUs (AMD EPYC).", "Its runs, timed or not, include those on its reference."]}}